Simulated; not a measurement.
{"material": "amorphous Al₀.₈Mg₀.₂O₁.₄ on monolayer MoSe₂", "family": "amorphous insulators on monolayer channels", "design": {"channel": "MoSe2", "host": "Al", "guest": "Mg", "share": 0.2, "nitrogen": 0}, "what": "one cell of amorphous Al₀.₈Mg₀.₂O₁.₄", "formula": "Al40Mg10O70", "method": "Quenched from the melt with the learned potential PET-MAD, which also gave the vibrations, and relaxed with its cell in r²SCAN (our DFT code). The gap with vibrations is from one snapshot, so its difference from the gap at rest is noisy. A gap is at Γ. It passes over one filled level for every 20 anions, and up to as many empty ones that are spread over fewer than ten atoms. Our DFT code is version 0.2.0, and VASP is version 6.6.1, in our patched build r10. PET-MAD gives forces in two ways, as the gradient of its energy and by a quicker direct prediction, which needn't agree with it. This cell was quenched with the gradient, and the glasses in the method's own check against measurements with the direct forces. The optical permittivity is from r²SCAN in VASP.", "check_against_measurements": {"summary": "This method failed its check, against 20 barriers for holes by photoemission on MoS₂ and WS₂ of one or more layers. A change of insulator was 1.31 eV off (root mean square), where 0.5 was allowed and predicting no change gives 1.28. The values were 1.0 eV off, and the worst, one each of TiO₂ and ZnO, 2.5 eV. Three changes of channel on silica were 0.95 eV off, against 0.57. Six conduction edges by internal photoemission were from 0.4 eV too low to 1.4 eV too high. These figures are from before hydrogen was tethered to the anions in the melt. The channel's gap, which the barrier for electrons subtracts, is unchecked, as are the density, the permittivity and the bonds.", "properties": {}}, "caveats": ["By our own rule, a cell is partly crystallised if its cations' strongest Bragg peak is over half a perfect crystal's. Glassy ones have 0.15 to 0.4 of it, and some lie between.", "The hybrid's gaps of these glasses can miss those of real films by about 2 eV either way. Silica's is 9.9 eV against a measured 8.9 (Afanas'ev and Stesmans, 2000)."], "quench_ps": 13.8, "partly_crystallised": false, "density_g_cm3": 2.888, "optical_permittivity_zz": 2.67, "gap_ev": {"r2scan": 4.036, "hse06": 5.091, "dielectric_dependent_pbe0": 7.052, "dielectric_dependent_pbe0_with_vibrations": 6.85}, "cations": {"Al": {"anions_around": 4.275, "median_bond_angstrom": 1.786}, "Mg": {"anions_around": 4.4, "median_bond_angstrom": 2.002}}, "largest_force_left_ev_angstrom": 0.014, "structure_from_learned_potential": {"lattice_angstrom": [[11.197, 0.0, 0.0], [0.0, 11.197, 0.0], [0.0, 0.0, 11.197]], "sites_fractional": [["Mg", 0.1223, 0.5378, 0.4705], ["Al", 0.1551, 0.9586, 0.138], ["Al", 0.1922, 0.7252, 0.6919], ["Al", 0.8708, 0.4249, 0.4512], ["Mg", 0.8262, 0.5495, 0.2263], ["O", 0.331, 0.8067, 0.3927], ["O", 0.0878, 0.4326, 0.9048], ["O", 0.9214, 0.2929, 0.0935], ["O", 0.0932, 0.1079, 0.5637], ["Al", 0.4325, 0.1423, 0.4793], ["O", 0.4558, 0.8972, 0.167], ["Al", 0.1418, 0.529, 0.0149], ["O", 0.3247, 0.6552, 0.6576], ["O", 0.087, 0.5107, 0.1655], ["Al", 0.6815, 0.1677, 0.859], ["Al", 0.079, 0.9383, 0.5559], ["O", 0.5111, 0.6387, 0.0865], ["Al", 0.0648, 0.6791, 0.1799], ["O", 0.0937, 0.262, 0.3273], ["Al", 0.5368, 0.7921, 0.0688], ["O", 0.1528, 0.2991, 0.1037], ["O", 0.6987, 0.1833, 0.4776], ["O", 0.5675, 0.7974, 0.3775], ["O", 0.6844, 0.2535, 0.2434], ["O", 0.0049, 0.0043, 0.1384], ["O", 0.7578, 0.6477, 0.9438], ["Al", 0.2118, 0.2232, 0.2313], ["O", 0.7358, 0.4633, 0.1148], ["Al", 0.417, 0.6144, 0.9636], ["O", 0.0919, 0.939, 0.4015], ["O", 0.1434, 0.4366, 0.6281], ["O", 0.459, 0.0452, 0.3556], ["Al", 0.8867, 0.3009, 0.6893], ["O", 0.5305, 0.5944, 0.5499], ["O", 0.7474, 0.2338, 0.7232], ["O", 0.263, 0.9671, 0.0204], ["O", 0.9133, 0.4175, 0.303], ["O", 0.2982, 0.5086, 0.0054], ["Al", 0.4538, 0.5627, 0.6874], ["Al", 0.3633, 0.1516, 0.8494], ["O", 0.2893, 0.4662, 0.4421], ["Mg", 0.0401, 0.7656, 0.8879], ["Mg", 0.8771, 0.6177, 0.6641], ["Al", 0.309, 0.8807, 0.8948], ["Al", 0.7656, 0.311, 0.1169], ["Mg", 0.9583, 0.957, 0.295], ["Al", 0.4489, 0.8871, 0.3279], ["Al", 0.7732, 0.0574, 0.422], ["Al", 0.9251, 0.0024, 0.0013], ["O", 0.5213, 0.1102, 0.606], ["O", 0.7701, 0.827, 0.7688], ["O", 0.9392, 0.5536, 0.5058], ["O", 0.513, 0.8362, 0.6575], ["Al", 0.0579, 0.0913, 0.7712], ["O", 0.3039, 0.2407, 0.5314], ["O", 0.4901, 0.2803, 0.4121], ["Al", 0.4033, 0.4027, 0.3536], ["Al", 0.811, 0.744, 0.0536], ["O", 0.4807, 0.3841, 0.0648], ["O", 0.7535, 0.6369, 0.3672], ["O", 0.8594, 0.8316, 0.3493], ["O", 0.9923, 0.2316, 0.7745], ["Al", 0.625, 0.5615, 0.4327], ["Al", 0.9044, 0.7007, 0.4268], ["O", 0.6854, 0.2657, 0.9852], ["Al", 0.3224, 0.3603, 0.0704], ["Al", 0.2403, 0.1283, 0.6121], ["O", 0.99, 0.96, 0.6916], ["O", 0.5102, 0.6055, 0.8327], ["O", 0.5324, 0.4902, 0.3204], ["O", 0.689, 0.7943, 0.1465], ["Mg", 0.591, 0.0996, 0.2413], ["O", 0.3849, 0.7679, 0.9641], ["Mg", 0.573, 0.4981, 0.1503], ["O", 0.0397, 0.0715, 0.9235], ["Al", 0.6559, 0.7022, 0.8217], ["Al", 0.3777, 0.0289, 0.1162], ["O", 0.7185, 0.593, 0.7259], ["Mg", 0.0421, 0.2614, 0.9584], ["Mg", 0.4434, 0.7469, 0.5287], ["O", 0.0602, 0.64, 0.7485], ["O", 0.3354, 0.2272, 0.9824], ["Al", 0.0232, 0.3626, 0.1996], ["O", 0.7715, 0.9987, 0.5691], ["Al", 0.1741, 0.8052, 0.3798], ["Al", 0.0638, 0.4782, 0.7574], ["O", 0.5174, 0.2039, 0.8527], ["Al", 0.461, 0.9761, 0.6764], ["O", 0.5031, 0.1184, 0.0955], ["Al", 0.7064, 0.823, 0.3042], ["O", 0.1507, 0.798, 0.5595], ["O", 0.2202, 0.1446, 0.7654], ["O", 0.904, 0.4485, 0.7441], ["O", 0.1064, 0.6793, 0.0194], ["Al", 0.6444, 0.3014, 0.3895], ["O", 0.1492, 0.8186, 0.2113], ["O", 0.9279, 0.3004, 0.5334], ["Al", 0.5183, 0.2482, 0.0046], ["O", 0.332, 0.0119, 0.5754], ["O", 0.9042, 0.8484, 0.9741], ["O", 0.9086, 0.6826, 0.1602], ["O", 0.7139, 0.4249, 0.4596], ["Al", 0.6761, 0.1184, 0.6279], ["O", 0.2504, 0.0728, 0.2102], ["O", 0.897, 0.7676, 0.5703], ["Al", 0.0148, 0.194, 0.4487], ["O", 0.3299, 0.3279, 0.2338], ["O", 0.3989, 0.4182, 0.6884], ["Al", 0.7081, 0.9317, 0.8667], ["O", 0.3936, 0.9965, 0.8232], ["O", 0.7051, 0.9879, 0.3022], ["O", 0.0686, 0.6757, 0.3597], ["Al", 0.2905, 0.3934, 0.5851], ["O", 0.6096, 0.8303, 0.9292], ["Mg", 0.7666, 0.4963, 0.8644], ["Al", 0.8458, 0.8881, 0.6496], ["O", 0.188, 0.8316, 0.8097], ["O", 0.7815, 0.0505, 0.9458], ["O", 0.6484, 0.0369, 0.7688], ["O", 0.9147, 0.0999, 0.3818]]}, "structure_after_r2scan": {"lattice_angstrom": [[10.996, -0.277, 0.129], [-0.277, 11.492, -0.067], [0.129, -0.067, 11.122]], "sites_fractional": [["Mg", 0.1365, 0.5545, 0.4842], ["Al", 0.1483, 0.9667, 0.1363], ["Al", 0.2007, 0.7084, 0.6966], ["Al", 0.8743, 0.4315, 0.4541], ["Mg", 0.8434, 0.5424, 0.2177], ["O", 0.3302, 0.8064, 0.3849], ["O", 0.0868, 0.4321, 0.9063], ["O", 0.9246, 0.29, 0.0938], ["O", 0.0771, 0.1438, 0.5801], ["Al", 0.4461, 0.1596, 0.4677], ["O", 0.4622, 0.905, 0.1685], ["Al", 0.1408, 0.5284, 0.0168], ["O", 0.3224, 0.6286, 0.6562], ["O", 0.0751, 0.5131, 0.1645], ["Al", 0.6777, 0.1614, 0.858], ["Al", 0.1185, 0.9145, 0.5785], ["O", 0.5122, 0.6432, 0.0866], ["Al", 0.066, 0.6848, 0.1777], ["O", 0.0926, 0.2681, 0.3286], ["Al", 0.5358, 0.7951, 0.0713], ["O", 0.1559, 0.3069, 0.1051], ["O", 0.6783, 0.1689, 0.4762], ["O", 0.5691, 0.8065, 0.3774], ["O", 0.6936, 0.2525, 0.2423], ["O", 0.9983, 0.0083, 0.142], ["O", 0.7641, 0.653, 0.9498], ["Al", 0.2119, 0.2292, 0.2301], ["O", 0.7476, 0.4607, 0.0972], ["Al", 0.4161, 0.6209, 0.9643], ["O", 0.0961, 0.9307, 0.4249], ["O", 0.1453, 0.4306, 0.6294], ["O", 0.4573, 0.0499, 0.3548], ["Al", 0.8762, 0.299, 0.6913], ["O", 0.5424, 0.5995, 0.5482], ["O", 0.7359, 0.2221, 0.7159], ["O", 0.2655, 0.9637, 0.0265], ["O", 0.908, 0.4111, 0.3034], ["O", 0.2998, 0.5105, 0.0082], ["Al", 0.4613, 0.5578, 0.6848], ["Al", 0.358, 0.1537, 0.849], ["O", 0.2968, 0.4654, 0.441], ["Mg", 0.0424, 0.7569, 0.8907], ["Mg", 0.8845, 0.6154, 0.6661], ["Al", 0.3098, 0.8776, 0.9004], ["Al", 0.7693, 0.3107, 0.111], ["Mg", 0.9693, 0.9585, 0.3102], ["Al", 0.4529, 0.8938, 0.3306], ["Al", 0.7723, 0.0565, 0.4256], ["Al", 0.9275, 0.0034, 0.9982], ["O", 0.4916, 0.0956, 0.6032], ["O", 0.7671, 0.8299, 0.7634], ["O", 0.9505, 0.5553, 0.5093], ["O", 0.4669, 0.8397, 0.6425], ["Al", 0.0503, 0.1039, 0.7603], ["O", 0.311, 0.2358, 0.52], ["O", 0.4993, 0.2921, 0.4037], ["Al", 0.4115, 0.4079, 0.3476], ["Al", 0.8158, 0.7523, 0.0572], ["O", 0.4887, 0.3896, 0.0548], ["O", 0.7695, 0.6194, 0.3674], ["O", 0.8571, 0.8321, 0.3537], ["O", 0.9753, 0.2332, 0.7832], ["Al", 0.6355, 0.5514, 0.4325], ["Al", 0.9052, 0.7007, 0.425], ["O", 0.6869, 0.2577, 0.9844], ["Al", 0.3253, 0.3656, 0.0666], ["Al", 0.2288, 0.1402, 0.6087], ["O", 0.0011, 0.9576, 0.6871], ["O", 0.5094, 0.6116, 0.8309], ["O", 0.5402, 0.5002, 0.3128], ["O", 0.6912, 0.8023, 0.1462], ["Mg", 0.6015, 0.099, 0.2311], ["O", 0.385, 0.7704, 0.971], ["Mg", 0.5827, 0.5072, 0.1393], ["O", 0.0436, 0.0772, 0.9173], ["Al", 0.6668, 0.6985, 0.8295], ["Al", 0.378, 0.0297, 0.1251], ["O", 0.7249, 0.5889, 0.7363], ["Mg", 0.0427, 0.2619, 0.9567], ["Mg", 0.4466, 0.7356, 0.5128], ["O", 0.0603, 0.6291, 0.7536], ["O", 0.3362, 0.232, 0.9832], ["Al", 0.024, 0.3617, 0.2022], ["O", 0.7655, 0.995, 0.5709], ["Al", 0.1718, 0.8058, 0.3755], ["Al", 0.0609, 0.4709, 0.7587], ["O", 0.5163, 0.201, 0.8507], ["Al", 0.412, 0.9691, 0.668], ["O", 0.5012, 0.1247, 0.0966], ["Al", 0.7083, 0.8372, 0.3007], ["O", 0.1562, 0.7658, 0.5595], ["O", 0.222, 0.1653, 0.7633], ["O", 0.8983, 0.4427, 0.749], ["O", 0.1154, 0.677, 0.0201], ["Al", 0.6578, 0.2949, 0.3902], ["O", 0.1402, 0.8321, 0.2121], ["O", 0.9158, 0.3065, 0.5334], ["Al", 0.5153, 0.2505, 0.0023], ["O", 0.2632, 0.9932, 0.6011], ["O", 0.9164, 0.8505, 0.9741], ["O", 0.909, 0.6877, 0.1587], ["O", 0.7133, 0.4191, 0.4664], ["Al", 0.6563, 0.1028, 0.6304], ["O", 0.2452, 0.081, 0.2104], ["O", 0.8956, 0.7619, 0.5712], ["Al", 0.0098, 0.2057, 0.4558], ["O", 0.3366, 0.3319, 0.2302], ["O", 0.4124, 0.4121, 0.6766], ["Al", 0.7022, 0.9312, 0.8604], ["O", 0.3772, 0.0002, 0.8227], ["O", 0.7086, 0.9931, 0.2988], ["O", 0.0682, 0.6775, 0.3514], ["Al", 0.2936, 0.3917, 0.5819], ["O", 0.6123, 0.8246, 0.9302], ["Mg", 0.7734, 0.4989, 0.8803], ["Al", 0.8519, 0.8878, 0.6415], ["O", 0.1952, 0.8181, 0.8087], ["O", 0.782, 0.044, 0.943], ["O", 0.636, 0.0312, 0.7722], ["O", 0.9178, 0.1008, 0.3875]]}, "run_times": ["r²SCAN and HSE06 on the channel in our DFT code, 2 runs (3 to 12 atoms): 10 to 58 s each on 16 vCPUs (AMD EPYC).", "melt and quench of the film with PET-MAD, 16 runs (156 atoms): 2,537 to 3,203 s each on 4 vCPUs (AMD EPYC).", "relaxation of the sheet on the film with PET-MAD and D3, 16 runs (192 atoms): 415 to 857 s each on 4 vCPUs (AMD EPYC).", "r²SCAN+rVV10 relaxation of the stack in our DFT code, 16 runs (192 atoms): 64 to 201 s each on 16 vCPUs (AMD EPYC, Intel Xeon).", "melt, quench and vibrations of the glass with PET-MAD, on its energy's gradient, 6 runs (120 atoms): 5,809 to 6,019 s each on 4 vCPUs (AMD EPYC).", "r²SCAN relaxation of the glass in our DFT code, 6 runs (120 atoms): 62 to 354 s each on 16 vCPUs (AMD EPYC, Intel Xeon).", "levels of the glass in our DFT code, once with HSE06 and twice with dielectric-dependent PBE0, 6 runs (120 atoms): 157 to 385 s each on 16 vCPUs (AMD EPYC, Intel Xeon)."]}